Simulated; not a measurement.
{"material": "Au(111) on ReB₂(11−20) (rhenium diboride structure)", "family": "metal films on borides", "design": {"metal": "Au(111)", "substrate": "ReB2(11-20)"}, "interface": "Au(111) on ReB₂(11−20) (rhenium diboride structure)", "metal_structure": "fcc", "model": "A clean film on a clean face, at 0 K. It is strained to a common cell with at least six of its atoms to a layer, and never to a smaller one or a multiple of that, even where the two lattices match, so it usually meets the face at many different sites. The work of adhesion is the work to part them, or twice the metal's surface energy if that is less. The contact angle follows from it by the Young–Dupré equation.", "method": "r²SCAN+rVV10 with PAW at 450 eV, in the DFT code. The learned potential PET-MAD searched for the face's reconstruction and the film's placing, and DFT relaxed the lowest that it found, with the ceramic's lower half held and the film's outer layers rigid. There is no dipole correction. Each material's crystal and surface energy, and an insulator's band edges, were calculated once beforehand, and aren't among this design's timed runs.", "check_against_measurements": {"summary": "The work of adhesion was compared with published wetting, mostly read at second hand (Samsonov 1973, Passerone 2006 and 2007, and others). Nearly all is of liquid drops, whose works were divided by 0.78, the median ratio of the liquids' measured tensions to the calculated surface energies. On 18 pairs, changes were 1.21 J/m² off, against 1.36 for predicting none. All 18 were calculated to wet fully, though 13 were measured at over 90°, perhaps on oxidised faces. Each value is then twice the metal's surface energy, whatever the substrate. With one disputed pair, Cu on TiB₂, the method is no better than predicting no change. The height is unchecked. Those pairs are all on TiB₂, ZrB₂ and HfB₂, so the other borides are unchecked, as are films of Sb, Bi and compounds.", "properties": {"work of adhesion": {"bar": "missed, with an error in a change of 1.21 J/m² where at most 0.45 was allowed, and 55% of signs right where 80% were needed", "least_change_taken_as_resolved": "1.3 J/m²"}}}, "work_of_adhesion_J_per_m2": 2.45, "work_to_part_J_per_m2": 3.16, "work_to_part_before_sides_relax_J_per_m2": 3.79, "work_to_part_by_PET_MAD_J_per_m2": 2.33, "given_back_as_sides_relax_J_per_m2": {"film": 0.53, "ceramic": 0.11}, "contact_angle_degrees": 0, "metal_surface_energy_J_per_m2": 1.22, "ceramic_surface_energy_mean_of_both_faces_J_per_m2": 4.25, "first_layer_above_highest_ceramic_atom_angstrom": 2.0, "first_layer_to_nearest_ceramic_atom": {"Au–Re": {"least_angstrom": 2.59, "mean_angstrom": 2.83, "film_atoms": 10, "film_atoms_near_the_least": 8, "near_means_within_angstrom": 0.35}, "Au–B": {"least_angstrom": 2.16, "mean_angstrom": 2.47, "film_atoms": 10, "film_atoms_near_the_least": 7, "near_means_within_angstrom": 0.35}}, "in_the_top_angstrom_of_a_cell_of_the_bare_face": "4 B and 2 Re", "area_angstrom2": 74.8, "film_principal_strains": [0.0288, -0.0007], "angle_as_laid_between_film_shortest_in_plane_bond_and_face_shortest_repeat_degrees": 30.7, "k_mesh": [5, 2, 1], "crystals": ["ReB₂ is indexed in P63/mmc, with a = 2.897 Å, c = 7.457 Å, as DFT relaxed it. It started from the Crystallography Open Database's entry 2310090, which PET-MAD relaxed first."], "structure_relaxed_by_PET_MAD": {"cell_angstrom": [[5.018, 0.0, 0.0], [0.0, 14.914, 0.0], [0.0, 0.0, 27.572]], "elements": ["Re", "Re", "B", "B", "B", "B", "Re", "Re", "B", "B", "B", "B", "Re", "Re", "B", "B", "B", "B", "Re", "Re", "B", "B", "B", "B", "Re", "Re", "Re", "Re", "B", "B", "B", "B", "B", "B", "B", "B", "Re", "Re", "Re", "Re", "B", "B", "B", "B", "B", "B", "B", "B", "Re", "Re", "Re", "Re", "B", "B", "B", "B", "B", "B", "B", "B", "Re", "Re", "B", "B", "B", "B", "Re", "Re", "B", "B", "B", "B", "Au", "Au", "Au", "Au", "Au", "Au", "Au", "Au", "Au", "Au", "Au", "Au", "Au", "Au", "Au", "Au", "Au", "Au", "Au", "Au", "Au", "Au", "Au", "Au", "Au", "Au", "Au", "Au", "Au", "Au", "Au", "Au", "Au", "Au", "Au", "Au", "Au", "Au", "Au", "Au"], "positions_angstrom": [[0.723, 1.864, 5.593], [0.723, 9.321, 5.593], [0.785, 4.031, 5.5], [0.785, 11.488, 5.5], [0.784, 7.153, 5.502], [0.784, 14.61, 5.502], [4.294, 5.593, 5.593], [4.294, 13.05, 5.593], [4.233, 3.425, 5.503], [4.233, 10.882, 5.503], [4.232, 0.302, 5.501], [4.232, 7.759, 5.501], [3.34, 1.864, 6.836], [3.34, 9.321, 6.836], [3.321, 4.088, 6.856], [3.321, 11.545, 6.856], [3.321, 7.097, 6.856], [3.321, 14.554, 6.856], [1.677, 5.592, 6.836], [1.677, 13.049, 6.836], [1.696, 3.369, 6.855], [1.696, 10.826, 6.855], [1.696, 0.36, 6.855], [1.696, 7.816, 6.855], [4.182, 5.593, 8.323], [4.182, 13.05, 8.323], [0.836, 1.864, 8.323], [0.836, 9.321, 8.323], [4.182, 3.37, 8.323], [4.182, 10.827, 8.323], [0.836, 4.087, 8.323], [0.836, 11.544, 8.323], [0.836, 7.098, 8.323], [0.836, 14.555, 8.323], [4.182, 0.358, 8.323], [4.182, 7.815, 8.323], [1.68, 5.594, 9.763], [1.68, 13.046, 9.762], [3.33, 1.863, 9.744], [3.348, 9.32, 9.777], [1.669, 3.381, 9.756], [1.676, 10.83, 9.777], [3.339, 4.082, 9.756], [3.353, 11.539, 9.779], [3.353, 7.104, 9.779], [3.339, 14.56, 9.755], [1.669, 0.347, 9.754], [1.675, 7.812, 9.776], [4.179, 5.583, 11.213], [4.18, 13.055, 11.212], [0.814, 1.862, 11.175], [0.861, 9.318, 11.234], [4.174, 3.355, 11.216], [4.2, 10.838, 11.256], [0.818, 4.074, 11.212], [0.845, 11.547, 11.258], [0.846, 7.094, 11.258], [0.818, 14.567, 11.211], [4.173, 0.373, 11.214], [4.2, 7.802, 11.255], [3.245, 1.861, 12.585], [3.328, 9.318, 12.607], [3.28, 4.053, 12.568], [3.337, 11.544, 12.676], [3.336, 7.094, 12.675], [3.282, 14.583, 12.564], [1.723, 5.549, 12.599], [1.723, 13.088, 12.598], [1.679, 3.348, 12.587], [1.742, 10.851, 12.64], [1.678, 0.374, 12.585], [1.741, 7.786, 12.64], [6.301, 15.202, 14.754], [4.2, 13.303, 14.059], [6.282, 18.339, 14.748], [3.9, 16.771, 15.107], [6.456, 21.353, 15.151], [4.202, 20.245, 14.063], [5.983, 24.234, 14.08], [3.82, 22.822, 15.039], [6.456, 27.123, 15.159], [3.813, 25.638, 15.04], [3.088, 15.243, 17.296], [5.587, 13.853, 17.27], [3.093, 18.299, 17.298], [5.671, 16.773, 17.266], [3.145, 21.202, 17.343], [5.592, 19.692, 17.259], [3.026, 24.227, 17.353], [5.58, 22.765, 17.359], [3.147, 27.249, 17.348], [5.584, 25.687, 17.355], [4.791, 15.276, 19.704], [2.282, 13.784, 19.704], [4.791, 18.259, 19.704], [2.282, 16.767, 19.704], [4.791, 21.241, 19.704], [2.282, 19.75, 19.704], [4.791, 24.224, 19.704], [2.282, 22.733, 19.704], [4.791, 27.207, 19.704], [2.282, 25.716, 19.704], [6.463, 15.276, 22.072], [3.954, 13.784, 22.072], [6.463, 18.259, 22.072], [3.954, 16.767, 22.072], [6.463, 21.241, 22.072], [3.954, 19.75, 22.072], [6.463, 24.224, 22.072], [3.954, 22.733, 22.072], [6.463, 27.207, 22.072], [3.954, 25.716, 22.072]]}, "structure_relaxed_by_DFT": {"cell_angstrom": [[5.018, 0.0, 0.0], [0.0, 14.914, 0.0], [0.0, 0.0, 27.572]], "elements": ["Re", "Re", "B", "B", "B", "B", "Re", "Re", "B", "B", "B", "B", "Re", "Re", "B", "B", "B", "B", "Re", "Re", "B", "B", "B", "B", "Re", "Re", "Re", "Re", "B", "B", "B", "B", "B", "B", "B", "B", "Re", "Re", "Re", "Re", "B", "B", "B", "B", "B", "B", "B", "B", "Re", "Re", "Re", "Re", "B", "B", "B", "B", "B", "B", "B", "B", "Re", "Re", "B", "B", "B", "B", "Re", "Re", "B", "B", "B", "B", "Au", "Au", "Au", "Au", "Au", "Au", "Au", "Au", "Au", "Au", "Au", "Au", "Au", "Au", "Au", "Au", "Au", "Au", "Au", "Au", "Au", "Au", "Au", "Au", "Au", "Au", "Au", "Au", "Au", "Au", "Au", "Au", "Au", "Au", "Au", "Au", "Au", "Au", "Au", "Au"], "positions_angstrom": [[0.723, 1.864, 5.593], [0.723, 9.321, 5.593], [0.785, 4.031, 5.5], [0.785, 11.488, 5.5], [0.784, 7.153, 5.502], [0.784, 14.61, 5.502], [4.294, 5.593, 5.593], [4.294, 13.05, 5.593], [4.233, 3.425, 5.503], [4.233, 10.882, 5.503], [4.232, 0.302, 5.501], [4.232, 7.759, 5.501], [3.34, 1.864, 6.836], [3.34, 9.321, 6.836], [3.321, 4.088, 6.856], [3.321, 11.545, 6.856], [3.321, 7.097, 6.856], [3.321, 14.554, 6.856], [1.677, 5.592, 6.836], [1.677, 13.049, 6.836], [1.696, 3.369, 6.855], [1.696, 10.826, 6.855], [1.696, 0.36, 6.855], [1.696, 7.816, 6.855], [4.182, 5.593, 8.323], [4.182, 13.05, 8.323], [0.836, 1.864, 8.323], [0.836, 9.321, 8.323], [4.182, 3.37, 8.323], [4.182, 10.827, 8.323], [0.836, 4.087, 8.323], [0.836, 11.544, 8.323], [0.836, 7.098, 8.323], [0.836, 14.555, 8.323], [4.182, 0.358, 8.323], [4.182, 7.815, 8.323], [1.674, 5.597, 9.761], [1.674, 13.045, 9.761], [3.332, 1.864, 9.738], [3.354, 9.321, 9.771], [1.674, 3.38, 9.753], [1.674, 10.826, 9.778], [3.342, 4.088, 9.754], [3.354, 11.539, 9.78], [3.354, 7.103, 9.78], [3.342, 14.555, 9.754], [1.674, 0.349, 9.752], [1.674, 7.816, 9.778], [4.189, 5.586, 11.22], [4.189, 13.056, 11.219], [0.814, 1.864, 11.176], [0.848, 9.32, 11.242], [4.188, 3.351, 11.2], [4.2, 10.83, 11.255], [0.817, 4.082, 11.199], [0.838, 11.558, 11.257], [0.838, 7.084, 11.257], [0.817, 14.56, 11.199], [4.188, 0.376, 11.199], [4.2, 7.812, 11.255], [3.259, 1.863, 12.556], [3.308, 9.32, 12.59], [3.292, 4.034, 12.553], [3.338, 11.533, 12.688], [3.338, 7.108, 12.689], [3.293, 14.606, 12.552], [1.733, 5.545, 12.588], [1.732, 13.095, 12.588], [1.676, 3.362, 12.578], [1.726, 10.87, 12.647], [1.676, 0.364, 12.58], [1.726, 7.771, 12.647], [6.216, 15.241, 14.708], [4.177, 13.375, 14.088], [6.215, 18.295, 14.705], [3.802, 16.769, 15.092], [6.417, 21.399, 15.082], [4.18, 20.169, 14.091], [5.995, 24.235, 14.094], [3.806, 22.801, 14.962], [6.414, 27.064, 15.084], [3.8, 25.656, 14.967], [3.048, 15.219, 17.24], [5.551, 13.841, 17.161], [3.052, 18.317, 17.241], [5.65, 16.773, 17.182], [3.136, 21.204, 17.233], [5.555, 19.7, 17.157], [3.002, 24.224, 17.243], [5.563, 22.784, 17.27], [3.134, 27.246, 17.237], [5.565, 25.665, 17.266], [4.787, 15.278, 19.554], [2.278, 13.786, 19.554], [4.787, 18.26, 19.554], [2.278, 16.769, 19.554], [4.787, 21.243, 19.554], [2.278, 19.752, 19.554], [4.787, 24.226, 19.554], [2.278, 22.735, 19.554], [4.787, 27.209, 19.554], [2.278, 25.717, 19.554], [6.46, 15.278, 21.922], [3.951, 13.786, 21.922], [6.46, 18.26, 21.922], [3.951, 16.769, 21.922], [6.46, 21.243, 21.922], [3.951, 19.752, 21.922], [6.46, 24.226, 21.922], [3.951, 22.735, 21.922], [6.46, 27.209, 21.922], [3.951, 25.718, 21.922]]}, "work_of_adhesion_is_capped": "The calculated work to part is larger than the metal's own work of cohesion, so the work of adhesion is the latter. The work to part is the interface's, and a margin of under about 0.1 J/m² doesn't settle which would break first.", "run_times": ["search of a film's placings with PET-MAD (112 atoms): 148 s on 16 vCPUs (AMD EPYC).", "r²SCAN+rVV10 relaxation of a slab, 5 runs (40 to 112 atoms): 37 to 569 s each on 16 vCPUs (AMD EPYC, Intel Xeon)."]}